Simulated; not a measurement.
{"formula": "Ag3TeF7", "space_group": "Cmc2_1", "property": "refractive index and optical absorption", "method": {"name": "r²SCAN by independent particles, moved to HSE06's gap, without excitons, local fields, phonons or spin–orbit coupling", "program": "dft", "known_error": "In our tests on 54 crystals with direct gaps over 1.2 eV, it missed the refractive index measured below the gap by 3% on average, while Abbe numbers were about a quarter too high, and absorption near the edge was often only half the measured."}, "notes": ["If p, d or f levels of Te form a band edge, spin–orbit coupling mixes them, which can brighten a weak or forbidden transition, though not one that parity forbids, and can shrink the spread between polarisations.", "The onsets share the error of HSE06's gap. In our tests on 80 compounds of Cu or Ag, HSE06 missed the measured gap by 0.35 eV on average, and was usually too narrow.", "Coordinates of k are in the reciprocal axes of the conventional cell.", "The remaining notes are on the crystal's structure and ground state.", "r²SCAN puts Cu's and Ag's filled d levels too high, so such a compound's gap is typically 1 to 2 eV too narrow, and can close."], "caution": "Some of these results are doubtful; see the notes after them.", "values": {"refractive_index_at_long_wavelengths": 1.68, "electronic_permittivity": 2.83, "refractive_index_at_589_nm": 1.71, "refractive_index_at_589_nm_by_polarisation": {"along a": 1.74, "along b": 1.72, "along c": 1.68}, "birefringence_at_long_wavelengths": 0.05, "birefringence_at_589_nm": 0.055, "abbe_number": 32, "onset_of_direct_absorption_at_1_per_μm_eV": 4.05, "onset_above_band_gap_eV": 0.15, "onset_of_direct_absorption_at_10_per_μm_eV": 5.59, "direct_absorption_at_589_nm_per_μm": 0, "efficiency_of_an_ideal_solar_cell_0.5_μm_thick_by_direct_absorption_percent": 0.0}, "structure": {"cell": {"a": 7.532, "b": 10.508, "c": 9.1}, "sites": [["Ag", "4a", 0, 0.0319, 0], ["Ag", "8b", 0.2357, 0.2071, 0.2916], ["Te", "4a", 0, 0.4667, 0.0008], ["F", "4a", 0, 0.0818, 0.2601], ["F", "4a", 0, 0.2303, 0.8741], ["F", "4a", 0, 0.4489, 0.6862], ["F", "8b", 0.1817, 0.3974, 0.4641], ["F", "8b", 0.1952, 0.3739, 0.1042]], "relaxed_in": "r²SCAN", "starting_structure": "a calculated one from the Alexandria database"}, "ground_state": {"method": "r²SCAN", "program": "dft", "energy_above_hull_meV_per_atom": 61, "magnetic_order": "none"}, "notes_on_the_results": {"notes": ["Every transition is moved up by 1.43 eV, which makes the least direct gap 3.99 eV, as in HSE06. The band gap in HSE06 is 3.90 eV, and without phonons nothing is absorbed between the two.", "The transition across r²SCAN's least direct gap, at a point near k = (0.25, 0.11, 0), is weak: its Kane energy 2|p|²/m is 0.01 eV, as a mean over polarisations (0.03 along a, 0.00 along b and 0.00 along c). The first transition at that point whose mean Kane energy is 1 eV or more lies 2.92 eV higher.", "Some polarisation reaches 1 per μm at 4.02 eV, and at 4.26 eV all of them do, a spread of 0.24 eV. By axis, it is first reached at 4.02 eV along a, 4.26 eV along b and 4.10 eV along c.", "Up to 11 eV, the mean ε₂, smoothed by 0.1 eV, has peaks of 2.1 at 6.8 eV and 2.2 at 7.8 eV.", "Spin–orbit coupling, which is left out, narrows the least direct gap by 0.13 eV, and may move the onsets by as much."]}, "run_times": {"this_property": ["HSE06 single point with band energies (22 atoms, 32 k-points, bands at 1 k-point): 37 s on 16 vCPUs (AMD EPYC).", "r²SCAN single point with independent-particle optics (22 atoms, 48 k-points, 24-point k-mesh for the optics, 196 bands, k·p interpolation between the k-points): 2.0 min on 4 vCPUs (AMD EPYC).", "r²SCAN single point with independent-particle optics (22 atoms, 48 k-points, 1 k-point for the optics, 37 empty bands): 52 s on 4 vCPUs (AMD EPYC).", "Together these used 21 vCPU-minutes."]}}